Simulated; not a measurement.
{"formula": "Bi12GeO20", "space_group": "I23", "property": "point defect", "of": {"defect": "interstitial H"}, "method": {"name": "DD-RSH-CAM supercell at one k-point, with the atoms held where r²SCAN left them after a search in PBEsol, and corrected for its size", "program": "VASP 6.6.1, with our DFT code for the band gap and the permittivities, and pydefect 0.10.1 for the correction", "known_error": "Hydrogen's levels were 0.13 eV from measured ones on average in eight semiconductors, though in wide gaps it came out deep where a shallow state is also seen."}, "notes": ["Charges from +1 to −1 were calculated, in a supercell of 66 atoms whose images lie 10.2 Å apart. There, at one mean-value k-point, away from Γ, VASP relaxed ten defect structures with PBEsol, and then, with r²SCAN, the best at each charge that the defect held. A relaxation stops, often at its first step in the second functional, once it is predicted to gain under 4 meV more in the first or 8 meV in the second, and that gain is counted. One that runs out of steps may have up to 50 meV left. The size correction (after Kumagai and Oba) uses a static permittivity of 37.", "Only its likeliest places were calculated, so a lower one may have been missed. Only the nearest neighbours are listed, so longer bonds may be left out.", "In our tests on nine oxides of Zn, Cd or main-group metals, DD-RSH-CAM's gap was always wider than the measured one, by 0.7 eV on average. So this gap may be too wide, and levels may lie nearer one edge or both than is given.", "The remaining notes are on the crystal's structure and ground state.", "With spin–orbit coupling a gap in r²SCAN is usually too narrow, so it needn't be nearer the real one than the gap without."], "caution": "The crystal's structure or ground state is in some doubt; see the notes after the results.", "structure": {"cell": {"a": 10.191}, "sites": [["Bi", "24f", 0.0165, 0.1762, 0.6813], ["Ge", "2a", 0, 0, 0], ["O", "8c", 0.1004, 0.1004, 0.1004], ["O", "8c", 0.3049, 0.3049, 0.3049], ["O", "24f", 0.0127, 0.3663, 0.2514]], "relaxed_in": "r²SCAN", "starting_structure": "a measured one from the Crystallography Open Database"}, "values": {"host_band_gap_eV": 4.27, "stable_charges": [1, -1], "transition_levels": [{"charges": "+1/-1", "above_valence_band_eV": 3.58, "below_conduction_band_eV": 0.69}]}, "ground_state": {"method": "r²SCAN", "program": "our DFT code", "energy_above_hull_meV_per_atom": 0, "magnetic_order": "none"}, "notes_on_the_results": {"notes": ["VASP then ran DD-RSH-CAM on three of the defect's structures and on the perfect cell, with the atoms held. Those are the states that were stable in r²SCAN or might become so, and the hybrid hasn't tested any other charge. The valence-band top is the perfect cell's highest level, moved by r²SCAN's step from its k-point to the true top, and the gap of 4.3 eV is DD-RSH-CAM's by our DFT code. These values leave out spin–orbit coupling, which narrows the ground state's gap by 0.32 eV. DD-RSH-CAM's share of exact exchange falls from 100% at short range to 18% at long range, which is the inverse of the crystal's electronic permittivity, and is half way between at 0.4 Å.", "As the Fermi level rises through the gap, the defect's charge goes from +1 to −1. (+1/−1) lies 3.58 eV above the valence-band top and 0.69 eV below the conduction-band bottom. It takes more than one electron at once (negative U), and there the charge 0 lies 0.68 eV higher by a hydrogen-like estimate.", "Counting from the valence-band top, the study from r²SCAN's energies, in HSE06's gap of 3.6 eV, has (+1/−1) at 2.89 eV. That puts (+1/−1) 0.73 eV below HSE06's conduction-band bottom.", "At a charge of +1, it has 1 O at 0.98 Å. At a charge of −1, it has 4 Bi at 2.48 Å and 8 O at 2.90 Å.", "The remaining notes are on the crystal's structure and ground state.", "The ground state's band edges weren't searched for again with spin–orbit coupling, so its gap with that may be too wide.", "Without spin–orbit coupling, a wide gap in r²SCAN of an oxide of Bi is typically within about 10% of the measured edge of absorption."]}, "run_times": {"this_property": ["Our DFT code, r²SCAN DFPT permittivity and Born charges with their ground state (33 atoms, 3×3×3 k-mesh, further k-points of its own for the field's response): 5 s on one H100 GPU.", "Our DFT code, RPA@r²SCAN dielectric matrix at one q-point with its ground state (33 atoms, 1 k-point, 2,208 empty bands, 100 eV screening cutoff): 74 s on 16 vCPUs (AMD EPYC).", "Our DFT code, DD-RSH-CAM single point (33 atoms, 3×3×3 k-mesh): 1.8 min on 16 vCPUs (AMD EPYC).", "Our DFT code, DD-RSH-CAM's screened stand-in single point with band energies (33 atoms, 3×3×3 k-mesh, bands at 2 k-points): 3.0 min on 16 vCPUs (AMD EPYC).", "Our DFT code, r²SCAN single point (33 atoms, 5×5×5 k-mesh): 55 s on 4 vCPUs (Intel Xeon 6975P-C).", "Our DFT code, HSE06 single point with band energies (33 atoms, 3×3×3 k-mesh, bands at 2 k-points): 2.7 min on 16 vCPUs (Intel Xeon).", "Our DFT code, r²SCAN single point with band energies (33 atoms, 32 k-points, bands at 4 k-points): 27 s on 4 vCPUs (AMD EPYC).", "Our DFT code, r²SCAN DFPT Γ-point phonons, permittivity and Born charges with their ground state (33 atoms, 3×3×3 k-mesh, further k-points of its own for the field's response): 2.0 min on 16 vCPUs (AMD EPYC).", "pydefect, finite-size charge corrections, 15 runs: 2 to 3 s each on 4 vCPUs (AMD EPYC), summing to 35 s.", "Its runs, timed or not, include those on the perfect crystal, and the semilocal search for the defect's structures."]}}